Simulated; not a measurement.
{"formula": "Al3CrO6", "space_group": "Pc", "property": "infrared spectrum", "method": {"name": "r²SCAN+U (U = 1 eV on Cr), from the harmonic vibrations at Γ and the Born charges, with those charges from Berry phases, and with the electronic permittivity in HSE06", "program": "dft", "known_error": "In our tests of r²SCAN on 200 measured infrared and Raman lines of 41 crystals, half of the frequencies were within 1.6% and nine in ten within 7%, soft ones worst, but no intensity was compared with a measurement; none of those tests was on a magnet."}, "notes": ["In our tests HSE06's electronic permittivity was 5% below the measured one in MnO, and 7 to 25% below PBEsol+U's in four oxides.", "By symmetry, the optical modes are 28A′ + 29A″, seen in both Raman and infrared spectra.", "Only a few kinds of bond are examined in naming a mode's motion, so it may also stretch others.", "The lines are at their harmonic, transverse frequencies. Stability away from Γ wasn't calculated. Intensities are areas, averaged over directions and for a mole of the formula as it's written. A relative one has the largest as 100. Brackets give the direction of the field that is absorbed. Only the main shares of the kinetic energy are given.", "The remaining notes are on the crystal's structure and ground state.", "In our tests on oxides, the gap in r²SCAN with a U missed measured ones by 0.5 eV on average, and was about as often too wide as too narrow.", "r²SCAN+U can choose the wrong magnetic order, or give one to a crystal that really has none."], "values": {"infrared_active_lines": 57, "strongest_line_cm-1": 556, "its_intensity_km_per_mol": 1326, "total_intensity_km_per_mol": 8343, "highest_polar_longitudinal_frequency_cm-1": 866, "lines": [{"frequency_cm-1": 204, "symmetry": "A″ (∥ b)", "relative_intensity": 0, "raman_active": true, "kinetic_energy": "Al 37%, O 33%, Cr 30%"}, {"frequency_cm-1": 230, "symmetry": "A′ (⊥ b)", "relative_intensity": 0, "raman_active": true, "kinetic_energy": "Cr 39%, O 32%, Al 29%"}, {"frequency_cm-1": 258, "symmetry": "A″ (∥ b)", "relative_intensity": 0, "raman_active": true, "kinetic_energy": "Al 52%, Cr 34%"}, {"frequency_cm-1": 284, "symmetry": "A′ (⊥ b)", "relative_intensity": 0, "raman_active": true, "kinetic_energy": "Al 43%, Cr 34%, O 23%"}, {"frequency_cm-1": 291, "symmetry": "A″ (∥ b)", "relative_intensity": 0, "raman_active": true, "kinetic_energy": "Al 74%, Cr 18%"}, {"frequency_cm-1": 296, "symmetry": "A′ (⊥ b)", "relative_intensity": 0, "raman_active": true, "kinetic_energy": "Al 43%, Cr 39%, O 18%"}, {"frequency_cm-1": 314, "symmetry": "A″ (∥ b)", "relative_intensity": 0, "raman_active": true, "kinetic_energy": "O 48%, Cr 29%, Al 23%"}, {"frequency_cm-1": 333, "symmetry": "A′ (⊥ b)", "relative_intensity": 0, "raman_active": true, "kinetic_energy": "Al 62%, O 21%, Cr 18%"}, {"frequency_cm-1": 341, "symmetry": "A′ (⊥ b)", "relative_intensity": 3, "raman_active": true, "kinetic_energy": "Al 73%, O 20%"}, {"frequency_cm-1": 341, "symmetry": "A″ (∥ b)", "relative_intensity": 2, "raman_active": true, "kinetic_energy": "O 58%, Cr 30%"}, {"frequency_cm-1": 353, "symmetry": "A″ (∥ b)", "relative_intensity": 0, "raman_active": true, "kinetic_energy": "O 51%, Al 27%, Cr 22%"}, {"frequency_cm-1": 360, "symmetry": "A′ (⊥ b)", "relative_intensity": 0, "raman_active": true, "kinetic_energy": "O 47%, Al 42%"}, {"frequency_cm-1": 360, "symmetry": "A″ (∥ b)", "relative_intensity": 0, "raman_active": true, "kinetic_energy": "Al 64%, O 36%"}, {"frequency_cm-1": 372, "symmetry": "A″ (∥ b)", "relative_intensity": 0, "raman_active": true, "kinetic_energy": "O 80%, Al 19%"}, {"frequency_cm-1": 379, "symmetry": "A′ (⊥ b)", "relative_intensity": 10, "raman_active": true, "kinetic_energy": "O 58%, Al 40%"}, {"frequency_cm-1": 382, "symmetry": "A″ (∥ b)", "relative_intensity": 1, "raman_active": true, "kinetic_energy": "O 55%, Al 43%"}, {"frequency_cm-1": 390, "symmetry": "A′ (⊥ b)", "relative_intensity": 17, "raman_active": true, "kinetic_energy": "Al 61%, O 25%"}, {"frequency_cm-1": 394, "symmetry": "A′ (⊥ b)", "relative_intensity": 27, "raman_active": true, "kinetic_energy": "Al 50%, O 37%"}, {"frequency_cm-1": 402, "symmetry": "A′ (⊥ b)", "relative_intensity": 47, "raman_active": true, "kinetic_energy": "O 47%, Al 46%"}, {"frequency_cm-1": 405, "symmetry": "A″ (∥ b)", "relative_intensity": 2, "raman_active": true, "kinetic_energy": "Al 52%, O 32%, Cr 16%"}, {"frequency_cm-1": 416, "symmetry": "A′ (⊥ b)", "relative_intensity": 8, "raman_active": true, "kinetic_energy": "O 82%"}, {"frequency_cm-1": 417, "symmetry": "A″ (∥ b)", "relative_intensity": 10, "raman_active": true, "kinetic_energy": "O 48%, Al 40%"}, {"frequency_cm-1": 428, "symmetry": "A′ (⊥ b)", "relative_intensity": 25, "raman_active": true, "kinetic_energy": "O 50%, Al 46%"}, {"frequency_cm-1": 430, "symmetry": "A″ (∥ b)", "relative_intensity": 2, "raman_active": true, "kinetic_energy": "O 63%, Al 29%"}, {"frequency_cm-1": 437, "symmetry": "A″ (∥ b)", "relative_intensity": 24, "raman_active": true, "kinetic_energy": "O 62%, Al 28%"}, {"frequency_cm-1": 440, "symmetry": "A′ (⊥ b)", "relative_intensity": 5, "raman_active": true, "kinetic_energy": "O 65%, Al 29%"}, {"frequency_cm-1": 472, "symmetry": "A′ (⊥ b)", "relative_intensity": 18, "raman_active": true, "kinetic_energy": "O 68%, Al 27%"}, {"frequency_cm-1": 483, "symmetry": "A″ (∥ b)", "relative_intensity": 6, "raman_active": true, "kinetic_energy": "O 80%, Al 19%", "motion": "stretches Al–O"}, {"frequency_cm-1": 488, "symmetry": "A′ (⊥ b)", "relative_intensity": 5, "raman_active": true, "kinetic_energy": "O 77%, Al 20%"}, {"frequency_cm-1": 507, "symmetry": "A″ (∥ b)", "relative_intensity": 0, "raman_active": true, "kinetic_energy": "O 88%"}, {"frequency_cm-1": 507, "symmetry": "A″ (∥ b)", "relative_intensity": 1, "raman_active": true, "kinetic_energy": "O 89%"}, {"frequency_cm-1": 507, "symmetry": "A′ (⊥ b)", "relative_intensity": 17, "raman_active": true, "kinetic_energy": "Al 47%, O 42%", "motion": "stretches Al–O"}, {"frequency_cm-1": 528, "symmetry": "A″ (∥ b)", "relative_intensity": 30, "raman_active": true, "kinetic_energy": "O 51%, Al 32%, Cr 17%"}, {"frequency_cm-1": 544, "symmetry": "A′ (⊥ b)", "relative_intensity": 16, "raman_active": true, "kinetic_energy": "O 53%, Al 44%", "motion": "stretches Al–O"}, {"frequency_cm-1": 552, "symmetry": "A′ (⊥ b)", "relative_intensity": 14, "raman_active": true, "kinetic_energy": "O 71%, Al 23%", "motion": "stretches Al–O"}, {"frequency_cm-1": 556, "symmetry": "A″ (∥ b)", "relative_intensity": 53, "raman_active": true, "kinetic_energy": "Al 50%, O 47%", "motion": "stretches Al–O"}, {"frequency_cm-1": 556, "symmetry": "A′ (⊥ b)", "relative_intensity": 100, "raman_active": true, "kinetic_energy": "O 85%", "motion": "stretches Al–O"}, {"frequency_cm-1": 557, "symmetry": "A″ (∥ b)", "relative_intensity": 14, "raman_active": true, "kinetic_energy": "Al 56%, O 35%", "motion": "stretches Al–O"}, {"frequency_cm-1": 570, "symmetry": "A′ (⊥ b)", "relative_intensity": 68, "raman_active": true, "kinetic_energy": "O 76%, Al 18%", "motion": "stretches Al–O and Cr–O"}, {"frequency_cm-1": 577, "symmetry": "A″ (∥ b)", "relative_intensity": 23, "raman_active": true, "kinetic_energy": "Al 65%, O 30%", "motion": "stretches Al–O"}, {"frequency_cm-1": 586, "symmetry": "A″ (∥ b)", "relative_intensity": 26, "raman_active": true, "kinetic_energy": "O 71%, Al 18%", "motion": "stretches Cr–O and Al–O"}, {"frequency_cm-1": 606, "symmetry": "A′ (⊥ b)", "relative_intensity": 15, "raman_active": true, "kinetic_energy": "O 82%"}, {"frequency_cm-1": 612, "symmetry": "A″ (∥ b)", "relative_intensity": 5, "raman_active": true, "kinetic_energy": "O 78%, Al 20%", "motion": "stretches Al–O"}, {"frequency_cm-1": 616, "symmetry": "A′ (⊥ b)", "relative_intensity": 0, "raman_active": true, "kinetic_energy": "O 91%", "motion": "stretches Al–O"}, {"frequency_cm-1": 628, "symmetry": "A′ (⊥ b)", "relative_intensity": 4, "raman_active": true, "kinetic_energy": "O 90%", "motion": "stretches Al–O"}, {"frequency_cm-1": 630, "symmetry": "A″ (∥ b)", "relative_intensity": 8, "raman_active": true, "kinetic_energy": "O 86%"}, {"frequency_cm-1": 633, "symmetry": "A′ (⊥ b)", "relative_intensity": 12, "raman_active": true, "kinetic_energy": "O 87%", "motion": "stretches Cr–O and Al–O"}, {"frequency_cm-1": 644, "symmetry": "A′ (⊥ b)", "relative_intensity": 0, "raman_active": true, "kinetic_energy": "O 89%", "motion": "stretches Al–O"}, {"frequency_cm-1": 659, "symmetry": "A″ (∥ b)", "relative_intensity": 0, "raman_active": true, "kinetic_energy": "O 81%", "motion": "stretches Al–O"}, {"frequency_cm-1": 687, "symmetry": "A″ (∥ b)", "relative_intensity": 0, "raman_active": true, "kinetic_energy": "O 93%"}, {"frequency_cm-1": 704, "symmetry": "A′ (⊥ b)", "relative_intensity": 1, "raman_active": true, "kinetic_energy": "O 94%", "motion": "stretches Al–O"}, {"frequency_cm-1": 706, "symmetry": "A″ (∥ b)", "relative_intensity": 0, "raman_active": true, "kinetic_energy": "O 83%, Al 15%", "motion": "stretches Al–O"}, {"frequency_cm-1": 729, "symmetry": "A′ (⊥ b)", "relative_intensity": 1, "raman_active": true, "kinetic_energy": "O 97%", "motion": "stretches Al–O"}, {"frequency_cm-1": 737, "symmetry": "A″ (∥ b)", "relative_intensity": 0, "raman_active": true, "kinetic_energy": "O 83%"}, {"frequency_cm-1": 741, "symmetry": "A″ (∥ b)", "relative_intensity": 0, "raman_active": true, "kinetic_energy": "O 97%", "motion": "stretches Al–O"}, {"frequency_cm-1": 748, "symmetry": "A′ (⊥ b)", "relative_intensity": 1, "raman_active": true, "kinetic_energy": "O 89%", "motion": "stretches Al–O"}, {"frequency_cm-1": 778, "symmetry": "A″ (∥ b)", "relative_intensity": 0, "raman_active": true, "kinetic_energy": "O 79%, Al 20%", "motion": "stretches Al–O"}]}, "structure": {"cell": {"a": 5.186, "b": 4.821, "c": 7.096, "beta": 95.73}, "sites": [["Al", "2a", 0, 0.0016, 0], ["Al", "2a", 0.09, 0.4976, 0.7058], ["Al", "2a", 0.4932, 0.4983, 0.5025], ["Cr", "2a", 0.595, 0.0019, 0.2031], ["O", "2a", 0.141, 0.3429, 0.9496], ["O", "2a", 0.2842, 0.1994, 0.5972], ["O", "2a", 0.442, 0.3623, 0.2573], ["O", "2a", 0.6478, 0.1643, 0.9551], ["O", "2a", 0.7945, 0.3099, 0.599], ["O", "2a", 0.9555, 0.154, 0.2581]], "relaxed_in": "r²SCAN+U (U = 1 eV on Cr)", "starting_structure": "a calculated one from the Materials Project"}, "ground_state": {"method": "r²SCAN+U", "program": "dft", "energy_above_hull_meV_per_atom": 17, "magnetic_order": "antiferromagnetic"}, "notes_on_the_results": {"notes": ["The Born charges, as means over directions and each element's atoms, are 3.07 for Al, 2.98 for Cr and −2.03 for O. A line's dipole needn't follow from the mean Born charges, since their principal values run from −2.86 to −1.31 for O."]}, "run_times": {"this_property": ["r²SCAN+U finite-difference Γ-point phonons with their ground state (40 atoms, 32 k-points, spin-polarised): 13 min on 16 vCPUs (AMD EPYC).", "r²SCAN+U single point with Berry-phase polarisation, 61 runs (40 atoms, 4×4×4 k-mesh, spin-polarised): 28 to 69 s each on 16 vCPUs (AMD EPYC), summing to 53 min.", "HSE06 single point (40 atoms, 8 k-points, spin-polarised): 36 s on 16 vCPUs (AMD EPYC).", "HSE06 DFPT permittivity and Born charges with their ground state (40 atoms, 8 k-points, further k-points of its own for the field's response, spin-polarised): 6.3 min on 16 vCPUs (AMD EPYC).", "Together these used 20 vCPU-hours."]}}